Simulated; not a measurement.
{"formula": "CrRh2", "space_group": "Cmcm", "property": "electric field gradients and quadrupole couplings", "method": {"name": "r²SCAN", "program": "dft", "known_error": "In our tests on 74 crystals, none a known magnet or with a U, 83 quadrupole couplings lay typically 10% from the measured ones, but small ones can be far off, and in four salts with nearly degenerate d orbitals Fe's Mössbauer splittings were mostly 1.6 to 3 times too large."}, "notes": ["The gradients are for atoms at rest. Vzz is the tensor's principal value of largest size. A coupling is the size of eQVzz/h, for the isotope's tabulated quadrupole moment Q (Stone, IAEA, INDC(NDS)-0833, 2021). A site's number counts its element's sites in the structure's order.", "The gradients are those of the magnetic state, whose order, uneven filling of the orbitals or slight distortion can give a site a gradient or an asymmetry that the structure's symmetry forbids. Where it makes a site's atoms differ, the largest is given. An NQR line leaves out the hyperfine field of that order, which would split it.", "The remaining notes are on the crystal's structure and ground state.", "r²SCAN puts the magnetic metals Cr, Fe and Co too low in energy beside many of their compounds, so one that has been made can seem unstable, most of all where that element is among its competing phases.", "r²SCAN can give a metal moments that are too large, or that the real one lacks, and can choose the wrong order.", "r²SCAN's large moments on Cr made several metals' volumes over 5% too large in our tests."], "caution": "Some of these results are doubtful; see the notes after them.", "structure": {"cell": {"a": 2.706, "b": 13.884, "c": 4.316}, "sites": [["Cr", "4c", 0, 0.1102, 0.25], ["Rh", "4c", 0, 0.4447, 0.25], ["Rh", "4c", 0, 0.7743, 0.25]], "relaxed_in": "r²SCAN", "starting_structure": "a calculated one from the Alexandria database"}, "values": {"sites": {"Cr": {"Vzz_1e21_V_per_m2": 1.05, "asymmetry": 0.73, "Vzz_axis": "towards a neighbouring Cr", "isotope": "53Cr", "quadrupole_coupling_size_MHz": 3.8, "highest_NQR_line_MHz": 2.06}, "Rh1": {"Vzz_1e21_V_per_m2": 1.54, "asymmetry": 0.4}, "Rh2": {"Vzz_1e21_V_per_m2": 0.31, "asymmetry": 0.88}}}, "ground_state": {"method": "r²SCAN", "program": "dft", "energy_above_hull_meV_per_atom": 47, "magnetic_order": "antiferromagnetic"}, "notes_on_the_results": {"notes": ["By Löwdin's projections, Cr's d orbitals hold 4.95 electrons, and dxy + dx²−y² − (dxz + dyz)/2 − dz² is −0.03, with z along the axis of Vzz. These counts move charge from anions to cations, so they compare only between sites with like neighbours, and to about 0.03 electron. A positive imbalance makes Vzz more positive, but uneven p orbitals, which aren't counted, often outweigh it.", "At Rh1 and Rh2, a coarser mesh of k-points may change the gradient by up to a quarter, or by 0.04 × 10²¹ V/m² where it is small.", "Where the asymmetry is near 1, Vzz's sign and axis say little."]}, "run_times": {"this_property": ["r²SCAN single point with electric field gradients, 2 runs (12 atoms, spin-polarised): 41 s (1,134 k-points) and 76 s (540 k-points) on 16 vCPUs.", "r²SCAN single point (12 atoms, 540 k-points, spin-polarised): 53 s on 16 vCPUs (Intel Xeon).", "Together these used 45 vCPU-minutes."]}}